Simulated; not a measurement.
{"formula": "Ag(C8H6ON4S)(PF6)", "space_group": "Cm", "property": "second-order optical susceptibility", "method": {"name": "r²SCAN perturbation theory to third order, for the electrons at low frequency with the ions held, on the structure from r²SCAN+rVV10", "program": "The DFT code, with our own scripts for the figures over directions", "known_error": "In our tests on CdTe, ZnGeP₂, GaAs and ZnO, whose gaps in r²SCAN are under 1.5 eV, the largest entries were 1.2, 1.2, 1.35 and 3.2 times those measured with infrared light (ZnO's by Zu et al., arXiv:2304.14532), and a smaller entry was far rougher."}, "notes": ["The response has local fields but no excitons, and keeps r²SCAN's own gap, which is about 1.5 eV on its k-mesh, though a mesh can miss the band edges.", "d is half of χ⁽²⁾, in Voigt's notation with x along a, y along b and z normal to both. Symmetry, and Kleinman's at low frequency, gives the entries that aren't listed, and all change sign in the inverted crystal.", "A powder's d is Kurtz and Perry's root mean square over orientations, which ignores phase matching. The largest d is a size, without its sign.", "Miller's ratio is the powder's d over the cube of the mean linear susceptibility.", "The groups that contain hydrogen are held in one orientation here. In a real crystal such groups often turn or are disordered, which can average their share of the effect away.", "The remaining notes are on the crystal's structure and ground state.", "r²SCAN+rVV10 puts Cu's and Ag's filled d levels too high, so such a compound's gap is typically 0.6 to 1.1 eV too narrow, and can close."], "caution": "Some of these results are doubtful; see the notes after them.", "values": {"powder_d_pm_per_V": 19.4, "largest_d_with_pump_and_harmonic_polarised_alike_pm_per_V": 34.0, "light_polarised_for_that_d": "at θ = 88° from z and φ = 129° from x", "d_pm_per_V": {"d12": -27.1, "d11": -12.4, "d32": 1.23, "d31": 1.21, "d13": 0.63, "d33": 0.2}, "refractive_indices_for_light_polarised": {"at θ = 17° from z and φ = 0° from x": 1.626, "at θ = 73° from z and φ = 180° from x": 1.776, "along b": 1.861}, "miller_ratio_pm_per_V": 2.131}, "structure": {"cell": {"a": 10.909, "b": 10.077, "c": 5.78, "beta": 112.08}, "sites": [["Ag", "2a", 0.0039, 0, 0.0064], ["C", "4b", 0.1437, 0.289, 0.1065], ["C", "4b", 0.1743, 0.177, 0.7881], ["C", "4b", 0.251, 0.368, 0.1247], ["C", "4b", 0.2838, 0.2548, 0.8152], ["P", "2a", 0.4256, 0, 0.4428], ["O", "2a", 0.9599, 0, 0.418], ["N", "4b", 0.1065, 0.1915, 0.9366], ["N", "4b", 0.3223, 0.3498, 0.9866], ["H", "4b", 0.0879, 0.3028, 0.2255], ["H", "4b", 0.1406, 0.1018, 0.645], ["H", "4b", 0.3422, 0.2385, 0.7019], ["S", "2a", 0.814, 0, 0.3579], ["F", "2a", 0.2691, 0, 0.3987], ["F", "2a", 0.3885, 0, 0.1462], ["F", "2a", 0.4623, 0, 0.7394], ["F", "2a", 0.5818, 0, 0.4892], ["F", "4b", 0.4262, 0.161, 0.4415]], "relaxed_in": "r²SCAN+rVV10", "starting_structure": "a measured one from the Crystallography Open Database"}, "ground_state": {"method": "r²SCAN+rVV10", "program": "dft", "energy_above_hull_meV_per_atom": 268, "magnetic_order": "none"}, "notes_on_the_results": {"notes": ["A polar vibration, at 9i cm⁻¹, is too near zero to tell whether the crystal would distort.", "The remaining notes are on the crystal's structure and ground state.", "Its volume ends 7% smaller than in the measured structure from which it began. The calculation leaves out thermal and zero-point expansion."]}, "run_times": {"this_property": ["r²SCAN DFPT Raman tensors and χ⁽²⁾ with their ground state (28 atoms, 36 k-points, 150-point k-mesh for the density and further k-points of its own for the field's response): 6.2 min on 16 vCPUs (AMD EPYC)."]}}